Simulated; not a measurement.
{"formula": "Ba2FeV2O8(OH)", "space_group": "P2_1/m", "property": "electronic permittivity and Born charges", "method": {"name": "HSE06 perturbation theory, with the ions held, on the structure from r²SCAN+U (U = 2.5 eV on Fe and 1 eV on V), in its magnetic order", "program": "dft", "known_error": "In our tests of HSE06 on 15 magnetic insulators, beside four in which it gave no value or didn't finish, the electronic permittivity was typically 6% from the measured one, and no crystal's mean error was much over 10%, except in two compounds of Eu, whose values were 20 and 51% too high, but no tested crystal was molecular or hydrogen-bonded."}, "notes": ["The indices and the reflectance, at normal incidence, hold well below the gap and above the vibrations, and the polarisability is by Clausius and Mossotti's relation. A single permittivity is a mean over directions, and the single index and the reflectance follow from the mean electronic permittivity. The principal indices are listed lowest first, and the birefringence is their spread.", "Tensors have x along a and y in the plane of a and b, and a Born tensor is that of the atom at its site's listed position, with a row for each direction of the field. An element's sites are numbered in the structure's order.", "The structure's stability wasn't tested in HSE06.", "The remaining notes are on the crystal's structure and ground state.", "In our tests on oxides, the gap in r²SCAN with a U missed measured ones by 0.5 eV on average, and was about as often too wide as too narrow.", "r²SCAN+U can choose the wrong magnetic order, or give one to a crystal that really has none."], "structure": {"cell": {"a": 7.876, "b": 6.173, "c": 9.205, "beta": 113.13}, "sites": [["Ba", "2e", 0.2622, 0.25, 0.7533], ["Ba", "2e", 0.6783, 0.25, 0.589], ["Fe", "2a", 0, 0, 0], ["V", "2e", 0.0473, 0.25, 0.3345], ["V", "2e", 0.4369, 0.25, 0.1719], ["O", "2e", 0.1915, 0.25, 0.0479], ["O", "2e", 0.2703, 0.25, 0.4579], ["O", "2e", 0.5519, 0.25, 0.0521], ["O", "2e", 0.8225, 0.25, 0.9312], ["O", "2e", 0.9232, 0.25, 0.4461], ["O", "4f", 0.0053, 0.0144, 0.2191], ["O", "4f", 0.4986, 0.031, 0.2912], ["H", "2e", 0.7283, 0.25, 0.9767]], "relaxed_in": "r²SCAN+U (U = 2.5 eV on Fe and 1 eV on V)", "starting_structure": "a measured one from the Crystallography Open Database"}, "values": {"electronic_permittivity": 3.71, "refractive_index": 1.92, "principal_refractive_indices": [1.888, 1.914, 1.972], "birefringence": 0.084, "reflectance_below_the_gap": 0.1, "electronic_polarisability_Å3_per_formula_unit": 23.3, "electronic_permittivity_tensor": [[3.6, 0, -0.11], [0, 3.66, 0], [-0.11, 0, 3.85]], "born_charges_e": [{"site": "Ba1", "mean": 2.83, "tensor": [[2.69, 0, -0.11], [0, 2.87, 0], [0.19, 0, 2.94]]}, {"site": "Ba2", "mean": 3.04, "tensor": [[3.06, 0, -0.04], [0, 2.8, 0], [-0.25, 0, 3.26]]}, {"site": "Fe", "mean": 3.92, "tensor": [[3.39, 0.62, -0.23], [-0.38, 4.15, 0.97], [-0.46, 0.57, 4.2]]}, {"site": "V1", "mean": 3.79, "tensor": [[3.47, 0, -0.4], [0, 3.75, 0], [-0.18, 0, 4.14]]}, {"site": "V2", "mean": 3.73, "tensor": [[3.87, 0, 0.19], [0, 3.46, 0], [0.03, 0, 3.84]]}, {"site": "O1", "mean": -2.35, "tensor": [[-3.32, 0, -1.16], [0, -1.83, 0], [-1.13, 0, -1.88]]}, {"site": "O2", "mean": -1.85, "tensor": [[-2.18, 0, -0.9], [0, -1.09, 0], [-1.13, 0, -2.26]]}, {"site": "O3", "mean": -1.8, "tensor": [[-2.62, 0, 1.13], [0, -0.8, 0], [1.01, 0, -1.99]]}, {"site": "O4", "mean": -1.88, "tensor": [[-2.0, 0, -0.05], [0, -2.18, 0], [0.1, 0, -1.44]]}, {"site": "O5", "mean": -1.83, "tensor": [[-2.67, 0, 1.2], [0, -0.88, 0], [1.33, 0, -1.95]]}, {"site": "O6", "mean": -2.18, "tensor": [[-1.22, 0, 0.43], [0.1, -2.62, -1.2], [0.42, -1.18, -2.71]]}, {"site": "O7", "mean": -1.97, "tensor": [[-1.32, 0.11, -0.03], [0.08, -2.64, 1.1], [-0.02, 1.13, -1.93]]}, {"site": "H", "mean": 0.71, "tensor": [[1.4, 0, -0.41], [0, 0.28, 0], [-0.32, 0, 0.44]]}]}, "ground_state": {"method": "r²SCAN+U", "program": "dft", "energy_above_hull_meV_per_atom": 0, "magnetic_order": "antiferromagnetic"}, "run_times": {"this_property": ["HSE06 single point (30 atoms, 18 k-points, spin-polarised): 52 s on 16 vCPUs (AMD EPYC).", "HSE06 DFPT permittivity and Born charges with their ground state (30 atoms, 18 k-points, further k-points of its own for the field's response, spin-polarised): 9.5 min on 32 vCPUs (AMD EPYC).", "Together these used 5.3 vCPU-hours."]}}